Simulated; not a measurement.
{"reaction": "[Ce(C₂H₄NO₂)(H₂O)₇]²⁺ + C₂H₄NO₂⁻ ⇌ [Ce(C₂H₄NO₂)₂(H₂O)₅]⁺ + 2 H₂O", "what": "Binding of C₂H₄NO₂⁻, to give Ce(III) with 2 × glycinate, at a net charge of +1", "ligand": {"name": "glycinate", "as_a_neutral_molecule": "C₂H₅NO₂", "SMILES_without_its_movable_protons,_and_with_its_donors_numbered": "[NH2:1]CC([O-:2])=[O:3]"}, "about": "An equilibrium in water at 25 °C and infinite dilution, of the sort that decides what wet etches, cleans and polishes dissolve and keep in solution. A complex here has one central atom, and is given in its lowest form found, with whatever number of bound waters that has. Ions and ligands are crossed to fill series, so many of these species would really precipitate, polymerise or react further, or form too slowly to be seen, and none of that is considered.", "series": ["Binding of C₂H₄NO₂⁻, to give M(III) with 2 × glycinate, at a net charge of +1", "Binding of L, with a charge of −1, to give Ce(III) with 2 × L, at a net charge of +1", "Binding of C₂H₄NO₂⁻, to give Ce(III) with n × glycinate, at a net charge of +3 − n"], "method": {"solvent": "There are two models of the water, both inside a continuum. The fuller one gives each solute 12 explicit outer waters, beyond any that are bound to its centre. The other has no outer waters. The continuum has no hydrogen bonds, and hydrates small or highly charged ions too weakly, so without outer waters a reaction that neutralises charge is often too favourable by many powers of ten.", "structures": "The learned potential OrbMol-v2, with a cheap continuum and corrections from DFT, searched the number of bound waters, the donors, the protons' places, the shape and the conformation. The lowest forms were then relaxed in B3LYP-D4 by PySCF, in C-PCM water with SMD's radii, with def2-SVP on H to F, def2-TZVP on heavier atoms (less the main groups' f functions), and diffuse functions on N, chalcogens and halogens. They were ranked by their free energy in ωB97M-V, the main method, less 8 kJ/mol for each bound water, which is our estimate of its gain from outer waters. The lowest was given outer waters, as were any close second and any likely form with one or two more bound waters, which may last only among outer ones. The lowest of those was then taken, by that method and the potential's vibrations, or by DFT's own where those were in doubt. It's used in every method. The model with no outer waters uses the form from which that cluster was begun, which needn't be its own lowest. Except under its clusters, a species is described below as it is with no outer waters.", "outer_waters": "The learned potential searched about 250 arrangements of the outer waters on that form, and B3LYP-D4 relaxed the whole of the likeliest cluster in which the solute keeps its protons and ligands. Its vibrations are from one-sided differences of DFT's forces, less the potential's estimate of their anharmonic error. A solute X has the chemical potential of X(H₂O)₁₂, less that of (H₂O)₁₂ at a twelfth of the liquid's concentration. One minimum so stands for the liquid's many arrangements. Bound waters may come off as it relaxes, which leaves more than 12 outer ones, and those further ones are subtracted at water's own chemical potential. The solute's conformation isn't searched again among the waters, so it may keep an inner hydrogen bond that they would really open. A free ligand, or an ion with only water's ligands, usually has the mean of two or three independent searches. Any CCSD(T) value with outer waters is ωB97M-V's, plus what CCSD(T) changes in the reaction without them, in which each proton is for this counted as H₃O⁺ less H₂O. There is none if a species has another form among the waters.", "free_energies": "All methods share the terms for nuclear motion: a rigid rotor with B3LYP-D4's unscaled harmonic vibrations, from differences of its forces, with Grimme's free-rotor entropy for modes under about 100 cm⁻¹. Small imaginary wavenumbers, which waters' nearly free turns often give, count as real. The terms include the spin's multiplicity and the symmetry number, which for a complex and its clusters is that of its donors on the nearest ideal polyhedron, halved if it's chiral and its ligand isn't. A linear complex has the whole molecule's, if that is larger. Other forms, conformers and orbital degeneracy aren't counted. Solutes are at 1 mol/L, and water is the pure liquid.", "stand_ins": "So it searched again, with a closed-shell element standing in for the centre, for the forms and outer waters of [Ce(C₂H₄NO₂)(H₂O)₇]²⁺, and for the forms and outer waters of [Ce(C₂H₄NO₂)₂(H₂O)₅]⁺. DFT relaxed both results with the real element, and the second was taken if it was clearly lower or a new form.", "energies": "Final energies are single points by PySCF, in the def2-TZVPD basis with density fitting, in SMD's continuum of water at 25 °C, with SMD18's radii for Br and I and at least 2 Å for each metal. Elements past Kr have def2's scalar-relativistic core potentials, and there is no other relativity, no spin–orbit coupling and no counterpoise correction. The second continuum is C-PCM, with 1.2 times the van der Waals radii (1.32 Å for H, and at least 2.4 Å for metals) and no surface tensions. The values in a vacuum are on the same structures. There most ions with two or more negative charges don't bind their last electrons, which only the basis holds in. Ce has def2-TZVP, with no diffuse functions. Open shells are unrestricted. Several fillings of the centre's open shell were tried where its levels lie close. ", "water": "With outer waters, a water molecule's chemical potential is the step from (H₂O)₁₂ to (H₂O)₁₃, by the means of about 16 searches of each. Without them, it's that of one molecule in the continuum, at 55.34 mol/L.", "properties": "Charges, spins and Wiberg's bond orders are of ωB97M-V's orbitals in SMD, in intrinsic atomic orbitals that are built on the free atoms' Hartree–Fock orbitals. The frontier levels are that calculation's too, where the lowest empty one is often a diffuse state, and the dipole is about the centre of mass.", "tests": "Of 464 species that were searched again with twice the starts, 13 came out over 14 kJ/mol lower with outer waters, which is 2.5 powers of ten in a constant, and 13 as much higher. The largest fall was 25 kJ/mol. Of 925 searches of outer waters on ions that had several, 1 ended over 25 kJ/mol above their middle one, or the lower of two. Such a stray is left out, but wouldn't be noticed in a complex with a ligand, which nearly always has only one. In 189 reactions with no outer waters, ωB97M-V/def2-QZVPPD was 2.9 kJ/mol from the main method on average (4.2% of their free energies' mean size). In 189 reactions with no outer waters, ωB97M-V by Psi4 was 0.9 kJ/mol from the main method on average (1.3% of their free energies' mean size).", "runs": "The runs below include those on rival forms, whose warnings needn't apply to the forms that are used."}, "results": [{"model": "with 12 outer waters", "equation": "[Ce(C₂H₄NO₂)(H₂O)₇]²⁺ + C₂H₄NO₂⁻ ⇌ [Ce(C₂H₄NO₂)₂(H₂O)₅]⁺ + 2 H₂O", "known_error": "Against 553 binding constants that were measured, or follow from measured constants, ωB97M-V's values with 12 outer waters were 2.5 powers of ten off on average (50% of their mean size), with a mean error of +1.8. The other methods' average misses were: PBE0-D3(BJ) 3.3, r²SCAN-D4 2.9, CCSD(T) 2.5 (on 131). Between like-charged cases that differ only in the ion or the ligand, the 2741 changes were off by 67% of their measured mean size, and 92% of the 1754 of a power of ten or more had the right sign. Within one oxidation state, the 2708 changes were off by 67% of their measured mean size, and 92% of the 1736 of a power of ten or more had the right sign. The check of ωB97M-V, whose marks were 2 powers of ten, 50% and 85%, was missed. For the 172 with a ligand that we class, like this one, as binding by two donors, the mean error was +2.3, with a standard deviation of 1.8. For the 137 with this case's charges, the mean error was +1.3, with a standard deviation of 2.0. For the 12 with this ion, the mean error was +1.8, with a standard deviation of 2.0. For the 20 with this ligand, the mean error was +0.5, with a standard deviation of 1.9.", "scatter": "Independent searches of one solute's outer waters scatter by about 6 kJ/mol, which here is a standard deviation of about 1.5 in the value.", "log₁₀ K of binding": {"ωB97M-V": 2.3, "PBE0-D3(BJ)": 3.8, "r²SCAN-D4": 1.2}, "agreement": "The 3 methods agree in sign, and span 2.6, or 113% of ωB97M-V's value. They share the structures and the model of the water, whose errors aren't in that spread."}, {"model": "with no outer waters", "equation": "[Ce(C₂H₄NO₂)(H₂O)₇]²⁺ + C₂H₄NO₂⁻ ⇌ [Ce(C₂H₄NO₂)₂(H₂O)₅]⁺ + 2 H₂O", "known_error": "Against 553 binding constants that were measured, or follow from measured constants, ωB97M-V's values with no outer waters were 9.3 powers of ten off on average (185% of their mean size), with a mean error of +9.3. The other methods' average misses were: PBE0-D3(BJ) 10.0, r²SCAN-D4 10.1, LC-ωPBE-D3(BJ) 10.4, CCSD(T) 9.1 (on 188). Between like-charged cases that differ only in the ion or the ligand, the 2741 changes were off by 121% of their measured mean size, and 93% of the 1754 of a power of ten or more had the right sign. Within one oxidation state, the 2708 changes were off by 120% of their measured mean size, and 93% of the 1736 of a power of ten or more had the right sign. The check of ωB97M-V, whose marks were 2 powers of ten, 50% and 85%, was missed. For the 172 with a ligand that we class, like this one, as binding by two donors, the mean error was +9.8, with a standard deviation of 4.6. For the 137 with this case's charges, the mean error was +7.7, with a standard deviation of 4.2. For the 12 with this ion, the mean error was +8.8, with a standard deviation of 4.4. For the 20 with this ligand, the mean error was +7.0, with a standard deviation of 3.0.", "log₁₀ K of binding": {"ωB97M-V": 8.0, "PBE0-D3(BJ)": 9.4, "r²SCAN-D4": 7.6, "LC-ωPBE-D3(BJ)": 9.9}, "agreement": "The 4 methods agree in sign, and span 2.3, or 29% of ωB97M-V's value. They share the structures and the model of the water, whose errors aren't in that spread.", "in_another_continuum": {"ωB97M-V in C-PCM": 15.8}}], "free_energy's_parts_kJ_per_mol": {"ωB97M-V energy in a vacuum": -770.1, "ωB97M-V SMD solvation": 717.8, "B3LYP-D4 nuclear motion, with spin and symmetry": 6.4, "total with no outer waters": -45.8, "ωB97M-V change to the model with outer waters": 32.7, "total with 12 outer waters": -13.1}, "species": [{"species": "[Ce(C₂H₄NO₂)(H₂O)₇]²⁺", "spin": "doublet", "spins_tried": ["doublet"], "ωB97M-V_⟨S²⟩": 0.75, "coordination_number": 9, "shape": "tricapped trigonal prismatic", "bonds_to_the_centre": [{"donor": "carboxyl O of C₂H₄NO₂", "B3LYP-D4_lengths_Å": [2.532, 2.613], "ωB97M-V_bond_orders": [0.35, 0.29]}, {"donor": "H₂O", "B3LYP-D4_lengths_Å": [2.59, 2.592, 2.604, 2.608, 2.609, 2.612, 2.628], "ωB97M-V_bond_orders": [0.29, 0.3, 0.29, 0.28, 0.29, 0.28, 0.28]}], "ωB97M-V_charges_e": {"Ce": 1.48, "C₂H₄NO₂": -0.6, "H₂O, on average": 0.16}, "ωB97M-V_spin_on_the_centre": 1.01, "most_positive_proton": {"on": "O", "ωB97M-V_charge_e": 0.429, "B3LYP-D4_bond_length_Å": 0.97}, "ωB97M-V_levels_eV": {"highest filled": -9.035, "lowest empty": 0.231}, "ωB97M-V_dipole_D": 19.13, "ωB97M-V_SMD_solvation_energy_kJ_per_mol": -968.2, "B3LYP-D4_zero_point_energy_kJ_per_mol": 615.0, "symmetry_number": 0.5, "searched": {"relaxations by the learned potential": 928, "constitutions ranked by DFT": 167, "forms that DFT began to relax": 43}, "other_forms": [{"form": "[Ce(C₂H₄NO₂)(H₂O)₇]²⁺", "spin": "doublet", "shape": "square antiprismatic", "donors": {"carboxyl O of C₂H₄NO₂": 1, "H₂O": 7}, "free_energy_above_it_with_no_outer_waters_kJ_per_mol": {"ωB97M-V": 1.3, "PBE0-D3(BJ)": -9.3, "r²SCAN-D4": -2.8, "LC-ωPBE-D3(BJ)": -4.2}}, {"form": "[Ce(C₂H₄NO₂)(H₂O)₆]²⁺", "spin": "doublet", "shape": "dodecahedral", "donors": {"amine N of C₂H₄NO₂": 1, "carboxyl O of C₂H₄NO₂": 1, "H₂O": 6}, "free_energy_above_it_with_no_outer_waters_kJ_per_mol": {"ωB97M-V": -2.8, "PBE0-D3(BJ)": -13.2, "r²SCAN-D4": 0.6, "LC-ωPBE-D3(BJ)": -13.9}}], "forms_compared_with_outer_waters": {"about": "Each is from its own search, and as DFT left it. Their free energies are by ωB97M-V and the learned potential's vibrations, and are unsure by about 10 kJ/mol. ", "forms": [{"form": "[Ce(C₂H₄NO₂)(H₂O)₇]²⁺", "spin": "doublet", "shape": "capped square antiprismatic", "donors": {"carboxyl O of C₂H₄NO₂": 2, "H₂O": 7}, "free_energy_kJ_per_mol": 0}, {"form": "[Ce(C₂H₄NO₂)(H₂O)₇]²⁺", "spin": "doublet", "shape": "square antiprismatic", "donors": {"carboxyl O of C₂H₄NO₂": 1, "H₂O": 7}, "free_energy_kJ_per_mol": 22}]}, "its_clusters_with_outer_waters": [{"hydrogen_bonds_given_to_the_outer_waters": 13, "hydrogen_bonds_taken_from_them": 6, "ωB97M-V_charge_on_them_e": 0.37, "B3LYP-D4_bonds_to_the_centre_Å": {"carboxyl O of C₂H₄NO₂": [2.602, 2.665], "H₂O": [2.537, 2.549, 2.564, 2.586, 2.611, 2.639, 2.671]}, "ωB97M-V_chemical_potential_less_that_with_no_outer_waters_kJ_per_mol": -25.8}]}, {"species": "C₂H₄NO₂⁻", "spin": "singlet", "most_positive_proton": {"on": "N", "ωB97M-V_charge_e": 0.298, "B3LYP-D4_bond_length_Å": 1.021}, "ωB97M-V_most_negative_donor's_charge_e": -0.8, "ωB97M-V_levels_eV": {"highest filled": -9.152, "lowest empty": 1.204}, "ωB97M-V_dipole_D": 8.14, "ωB97M-V_SMD_solvation_energy_kJ_per_mol": -314.9, "B3LYP-D4_zero_point_energy_kJ_per_mol": 174.2, "symmetry_number": 1, "searched": {"relaxations by the learned potential": 132, "constitutions ranked by DFT": 1, "forms that DFT began to relax": 1}, "its_clusters_with_outer_waters": [{"hydrogen_bonds_given_to_the_outer_waters": 0, "hydrogen_bonds_taken_from_them": 6, "ωB97M-V_charge_on_them_e": -0.44, "ωB97M-V_chemical_potential_less_that_with_no_outer_waters_kJ_per_mol": -21.5}, {"hydrogen_bonds_given_to_the_outer_waters": 0, "hydrogen_bonds_taken_from_them": 6, "ωB97M-V_charge_on_them_e": -0.46, "ωB97M-V_chemical_potential_less_that_with_no_outer_waters_kJ_per_mol": -17.7}, {"hydrogen_bonds_given_to_the_outer_waters": 0, "hydrogen_bonds_taken_from_them": 5, "ωB97M-V_charge_on_them_e": -0.42, "ωB97M-V_chemical_potential_less_that_with_no_outer_waters_kJ_per_mol": -10.9}]}, {"species": "[Ce(C₂H₄NO₂)₂(H₂O)₅]⁺", "spin": "doublet", "spins_tried": ["doublet"], "ωB97M-V_⟨S²⟩": 0.75, "coordination_number": 9, "shape": "tricapped trigonal prismatic", "bonds_to_the_centre": [{"donor": "carboxyl O of C₂H₄NO₂", "B3LYP-D4_lengths_Å": [2.471, 2.494], "ωB97M-V_bond_orders": [0.41, 0.39]}, {"donor": "amine N of C₂H₄NO₂", "B3LYP-D4_lengths_Å": [2.675, 2.69], "ωB97M-V_bond_orders": [0.31, 0.32]}, {"donor": "H₂O", "B3LYP-D4_lengths_Å": [2.623, 2.626, 2.634, 2.635, 2.638], "ωB97M-V_bond_orders": [0.28, 0.28, 0.27, 0.27, 0.27]}], "ωB97M-V_charges_e": {"Ce": 1.36, "C₂H₄NO₂, on average": -0.56, "H₂O, on average": 0.15}, "ωB97M-V_spin_on_the_centre": 1.01, "most_positive_proton": {"on": "O", "ωB97M-V_charge_e": 0.426, "B3LYP-D4_bond_length_Å": 0.969}, "ωB97M-V_levels_eV": {"highest filled": -8.59, "lowest empty": 0.377}, "ωB97M-V_dipole_D": 13.68, "ωB97M-V_SMD_solvation_energy_kJ_per_mol": -503.7, "B3LYP-D4_zero_point_energy_kJ_per_mol": 674.4, "symmetry_number": 0.5, "searched": {"relaxations by the learned potential": 1392, "constitutions ranked by DFT": 176, "forms that DFT began to relax": 44}, "other_forms": [{"form": "[Ce(C₂H₄NO₂)₂(H₂O)₄]⁺", "spin": "doublet", "shape": "square antiprismatic", "donors": {"amine N of C₂H₄NO₂": 2, "carboxyl O of C₂H₄NO₂": 2, "H₂O": 4}, "free_energy_above_it_with_no_outer_waters_kJ_per_mol": {"ωB97M-V": -6.8, "PBE0-D3(BJ)": -12.1, "r²SCAN-D4": -6.1, "LC-ωPBE-D3(BJ)": -13.2}}, {"form": "[Ce(C₂H₄NO₂)₂(H₂O)₆]⁺", "spin": "doublet", "shape": "capped square antiprismatic", "donors": {"carboxyl O of C₂H₄NO₂": 2, "amine N of C₂H₄NO₂": 1, "H₂O": 6}, "free_energy_above_it_with_no_outer_waters_kJ_per_mol": {"ωB97M-V": 9.1, "PBE0-D3(BJ)": 8.0, "r²SCAN-D4": -0.7, "LC-ωPBE-D3(BJ)": 15.2}}], "B3LYP-D4_harmonic_wavenumbers_cm⁻¹": "30 34 46 52 54 66 77 81 85 92 100 110 111 118 123 128 132 137 141 148 161 175 183 192 193 201 205 210 227 230 238 280 299 302 325 329 332 347 362 372 396 423 442 461 485 532 535 588 589 701 703 904 909 923 925 1025 1031 1085 1088 1158 1165 1309 1312 1358 1360 1405 1407 1442 1445 1561 1563 1574 1574 1580 1592 1595 1600 1603 3047 3049 3100 3102 3488 3489 3562 3563 3754 3755 3757 3761 3762 3833 3837 3838 3839 3843", "B3LYP-D4_atoms_Å": "Ce 0.000 0.000 0.000; N 2.254 -0.569 -1.324; C 3.362 -0.861 -0.411; C 3.283 -0.027 0.871; O 2.156 0.507 1.146; O 4.302 0.061 1.587; H 2.455 0.273 -1.867; H 2.143 -1.325 -2.002; H 4.355 -0.718 -0.868; H 3.299 -1.917 -0.101; N -2.107 1.612 -0.439; C -3.255 1.268 0.406; C -3.306 -0.228 0.728; O -2.240 -0.902 0.521; O -4.362 -0.699 1.197; H -2.332 1.445 -1.422; H -1.898 2.609 -0.360; H -3.158 1.792 1.371; H -4.222 1.571 -0.027; O 0.371 -1.703 1.963; O -0.549 0.065 -2.580; O -0.415 1.347 2.212; O -0.162 -2.442 -0.974; O 0.912 2.309 -0.880; H -0.945 2.159 2.218; H -0.224 -0.708 -3.067; H 0.891 -1.319 2.687; H 0.556 -3.039 -0.709; H 1.641 2.603 -0.311; H 0.455 1.606 2.557; H -0.970 -2.857 -0.630; H -0.451 -2.012 2.376; H -0.191 0.832 -3.054; H 0.352 3.091 -1.004", "forms_compared_with_outer_waters": {"about": "Each is from its own search, and as DFT left it. Their free energies are by ωB97M-V and the learned potential's vibrations, and are unsure by about 10 kJ/mol. ", "forms": [{"form": "[Ce(C₂H₄NO₂)₂(H₂O)₅]⁺", "spin": "doublet", "shape": "capped square antiprismatic", "donors": {"amine N of C₂H₄NO₂": 2, "carboxyl O of C₂H₄NO₂": 2, "H₂O": 5}, "free_energy_kJ_per_mol": 0}, {"form": "[Ce(C₂H₄NO₂)₂(H₂O)₆]⁺", "spin": "doublet", "shape": "capped square antiprismatic", "donors": {"carboxyl O of C₂H₄NO₂": 2, "amine N of C₂H₄NO₂": 1, "H₂O": 6}, "free_energy_kJ_per_mol": 23}]}, "its_clusters_with_outer_waters": [{"hydrogen_bonds_given_to_the_outer_waters": 10, "hydrogen_bonds_taken_from_them": 8, "ωB97M-V_charge_on_them_e": 0.16, "B3LYP-D4_bonds_to_the_centre_Å": {"carboxyl O of C₂H₄NO₂": [2.5, 2.568], "amine N of C₂H₄NO₂": [2.709, 2.715], "H₂O": [2.584, 2.595, 2.63, 2.661, 2.663]}, "ωB97M-V_chemical_potential_less_that_with_no_outer_waters_kJ_per_mol": -27.8}], "the_first_cluster's_B3LYP-D4_atoms_Å": "Ce 0.000 0.000 0.000; N 2.239 -0.325 -1.490; C 3.351 -0.879 -0.717; C 3.377 -0.327 0.702; O 2.291 0.186 1.145; O 4.432 -0.410 1.366; H 2.494 0.599 -1.843; H 2.055 -0.904 -2.310; H 4.337 -0.710 -1.179; H 3.219 -1.969 -0.626; N -2.095 1.703 -0.281; C -3.223 1.307 0.567; C -3.252 -0.202 0.792; O -2.328 -0.882 0.232; O -4.139 -0.698 1.520; H -2.350 1.636 -1.267; H -1.854 2.680 -0.112; H -3.123 1.782 1.554; H -4.204 1.612 0.164; O -0.031 -1.672 2.073; O -0.763 0.030 -2.468; O -0.451 1.322 2.187; O 0.146 -2.482 -0.948; O 0.779 2.410 -0.710; H -0.226 2.272 2.077; H -0.328 -0.635 -3.045; H 0.398 -1.243 2.844; H 0.768 -2.971 -0.359; H 1.755 2.529 -0.834; H 0.147 0.991 2.893; H -0.730 -2.933 -0.825; H -0.927 -1.968 2.384; H -0.640 0.914 -2.888; H 0.556 3.034 0.016; O -0.328 2.645 -3.201; H -1.141 3.172 -3.194; H 0.040 2.721 -2.288; O 3.318 0.632 5.599; H 3.695 -0.130 6.064; H 3.971 0.851 4.890; O 4.856 1.294 3.438; H 5.814 1.420 3.505; H 4.719 0.623 2.716; O -2.392 -5.078 1.769; H -1.585 -5.575 1.978; H -3.117 -5.712 1.882; O 1.417 -0.012 3.712; H 1.961 0.074 2.896; H 2.026 0.170 4.466; O -2.352 -3.459 -0.543; H -2.508 -2.558 -0.165; H -2.370 -4.065 0.228; O -2.472 -2.523 2.949; H -3.139 -2.000 2.452; H -2.522 -3.430 2.578; O 3.011 2.763 1.915; H 3.728 2.550 2.548; H 2.637 1.876 1.710; O 1.661 -3.567 1.077; H 1.062 -2.963 1.582; H 1.398 -4.462 1.337; O 0.516 3.843 1.638; H 1.452 3.687 1.903; H 0.288 4.742 1.916; O 0.528 -2.143 -3.616; H 0.424 -2.458 -2.684; H 0.004 -2.752 -4.157; O 3.483 2.759 -0.813; H 3.757 3.609 -1.188; H 3.512 2.884 0.165"}], "run_times": ["a search by a learned potential (OrbMol-v2, with a cheap continuum), with single points by B3LYP-D4 in C-PCM water in PySCF, 4 runs (3 to 37 atoms): 18 to 3,523 s each on 8 vCPUs (AMD EPYC, Intel Xeon).", "relaxation of the likeliest forms by B3LYP-D4 in C-PCM water, in PySCF, 10 runs (28 to 37 atoms): 2,896 to 6,070 s each on 16 vCPUs (AMD EPYC, Intel Xeon).", "a search by a learned potential (OrbMol-v2, with a cheap continuum), with single points and forces by B3LYP-D4 in C-PCM water in PySCF, 2 runs (31 to 34 atoms): 3,615 to 3,657 s each on 8 vCPUs (AMD EPYC, Intel Xeon).", "a search by a learned potential (OrbMol-v2, with a cheap continuum and a closed-shell stand-in for the centre), with single points by B3LYP-D4 in C-PCM water in PySCF (34 atoms): 4,559 s on 8 vCPUs (AMD EPYC).", "a search by a learned potential, with no result as it passed its time limit: 5,404 s on 8 vCPUs (Intel Xeon).", "a search by a learned potential (OrbMol-v2, with a cheap continuum and a closed-shell stand-in for the centre), with single points and forces by B3LYP-D4 in C-PCM water in PySCF (34 atoms): 2,182 s on 32 vCPUs (AMD EPYC).", "relaxation of the likeliest forms by B3LYP-D4 in C-PCM water, in PySCF, 2 runs (3 to 9 atoms): 17 to 30 s each on 4 vCPUs (AMD EPYC).", "vibrations by B3LYP-D4 in C-PCM water, in PySCF, 2 runs (3 to 9 atoms): 5 to 64 s each on 4 vCPUs (AMD EPYC, Intel Xeon).", "def2-TZVPD single points in PySCF, in four functionals in SMD water, and in ωB97M-V also in C-PCM and a vacuum, 3 runs (3 to 22 atoms): 11 to 1,689 s each on 4 vCPUs (AMD EPYC, Intel Xeon).", "def2-TZVPD single points in PySCF, in four functionals in SMD water, and in ωB97M-V also in C-PCM and a vacuum, 32 runs (25 to 34 atoms): 754 to 2,887 s each on 8 vCPUs (AMD EPYC, Intel Xeon).", "vibrations by B3LYP-D4 in C-PCM water, in PySCF, 9 runs (28 to 37 atoms): 967 to 1,936 s each on 32 vCPUs (AMD EPYC, Intel Xeon).", "a search of outer waters by a learned potential (OrbMol-v2, with a cheap continuum), 7 runs (45 to 73 atoms): 724 to 1,797 s each on 32 vCPUs (AMD EPYC).", "relaxation with outer waters by B3LYP-D4 in C-PCM water, in PySCF, 8 runs (67 to 73 atoms): 1,311 to 3,863 s each on 32 vCPUs (AMD EPYC).", "a search of outer waters by a learned potential (OrbMol-v2, with a cheap continuum), with a closed-shell stand-in for the centre, 4 runs (67 to 73 atoms): 1,652 to 3,613 s each on 32 vCPUs (AMD EPYC, Intel Xeon).", "def2-TZVPD single points in PySCF, in three functionals in SMD water, 2 runs (67 atoms): 2,075 to 2,332 s each on 32 vCPUs (Intel Xeon).", "vibrations with outer waters by B3LYP-D4 in C-PCM water, in PySCF, 19 runs (45 to 70 atoms): 1,414 to 4,168 s each on 32 vCPUs (AMD EPYC, Intel Xeon).", "relaxation with outer waters by B3LYP-D4 in C-PCM water, in PySCF, 3 runs (45 atoms): 525 to 1,038 s each on 16 vCPUs (AMD EPYC).", "def2-TZVPD single points in PySCF, in three functionals in SMD water, 3 runs (45 atoms): 602 to 894 s each on 16 vCPUs (AMD EPYC).", "a search by a learned potential (OrbMol-v2, with a cheap continuum), with single points by B3LYP-D4 in C-PCM water in PySCF, 2 runs (37 to 40 atoms): 1,845 to 3,078 s each on 16 vCPUs (AMD EPYC, Intel Xeon).", "a search by a learned potential (OrbMol-v2, with a cheap continuum), with single points and forces by B3LYP-D4 in C-PCM water in PySCF, 2 runs (37 to 40 atoms): 3,645 to 4,827 s each on 16 vCPUs (AMD EPYC).", "relaxation of the likeliest forms by B3LYP-D4 in C-PCM water, in PySCF, 2 runs (40 atoms): 4,658 to 5,039 s each on 32 vCPUs (AMD EPYC, Intel Xeon).", "a search by a learned potential (OrbMol-v2, with a cheap continuum and a closed-shell stand-in for the centre), with single points by B3LYP-D4 in C-PCM water in PySCF (40 atoms): 3,939 s on 16 vCPUs (Intel Xeon).", "a search by a learned potential (OrbMol-v2, with a cheap continuum and a closed-shell stand-in for the centre), with single points and forces by B3LYP-D4 in C-PCM water in PySCF (40 atoms): 4,212 s on 16 vCPUs (Intel Xeon).", "def2-TZVPD single points in PySCF, in four functionals in SMD water, and in ωB97M-V also in C-PCM and a vacuum, 4 runs (37 to 40 atoms): 1,286 to 1,766 s each on 16 vCPUs (AMD EPYC).", "def2-TZVPD single points in PySCF, in three functionals in SMD water, 2 runs (70 to 73 atoms): 1,729 to 2,296 s each on 60 vCPUs (AMD EPYC, Intel Xeon)."]}